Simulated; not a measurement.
{"formula": "ThNF", "space_group": "R-3m", "property": "point defect", "of": {"defect": "Nb on Th's site"}, "method": {"name": "HSE06 supercell at one k-point, with the atoms held where r²SCAN left them after a search in PBEsol, and corrected for its size", "program": "VASP 6.6.1, with our DFT code for the band gap and the permittivities, and pydefect 0.10.1 for the correction"}, "notes": ["Charges from +1 to −3 were calculated, in a supercell of 66 atoms whose images lie 10.6 Å apart. There, at one mean-value k-point, away from Γ, VASP relaxed 21 defect structures with PBEsol, and then, with r²SCAN, the best at each charge that the defect held. A relaxation stops, often at its first step in the second functional, once it is predicted to gain under 4 meV more in the first or 8 meV in the second, and that gain is counted. One that runs out of steps may have up to 50 meV left. The size correction (after Kumagai and Oba) uses a static permittivity of 16 to 20 by axis.", "Only the nearest neighbours are listed, so longer bonds may be left out.", "The remaining notes are on the crystal's structure and ground state.", "The gap in r²SCAN is typically 20 to 30% too narrow, by our tests."], "caution": "Some of these results are doubtful; see the notes after them.", "structure": {"cell": {"a": 4.008, "c": 20.323}, "sites": [["Th", "6c", 0, 0, 0.2387], ["N", "6c", 0, 0, 0.1223], ["F", "6c", 0, 0, 0.3681]], "relaxed_in": "r²SCAN", "starting_structure": "a calculated one from the Materials Project"}, "values": {"host_band_gap_eV": 3.29, "stable_charges": [1, 0], "further_charges_may_be_stable": true, "transition_levels": [{"charges": "+1/0", "above_valence_band_eV": 2.72, "below_conduction_band_eV": 0.57}]}, "ground_state": {"method": "r²SCAN", "program": "our DFT code", "energy_above_hull_meV_per_atom": 0, "magnetic_order": "none"}, "notes_on_the_results": {"notes": ["VASP then ran HSE06 on three of the defect's structures and on the perfect cell, with the atoms held. Those are the states that were stable in r²SCAN or might become so, with any other spin that lay lowest in PBEsol but that neither of the two could hold, and the hybrid hasn't tested any other charge. The valence-band top is the perfect cell's highest level, moved by r²SCAN's step from its k-point to the true top, and the gap of 3.3 eV is HSE06's by our DFT code. These values leave out spin–orbit coupling, which narrows the ground state's gap by 0.02 eV.", "As the Fermi level rises through the gap, the defect's charge goes from +1 to 0. (+1/0) lies 2.72 eV above the valence-band top and 0.57 eV below the conduction-band bottom. No negative state was found to be stable in the gap (but no starting structure put a second electron into the first one's distortion).", "Counting from the valence-band top, the study from r²SCAN's energies, in the same gap, has (+1/0) at 2.49 eV. That study's energy at a charge of 0 isn't plain r²SCAN's, whose self-interaction tends to spread a carrier. The trapped electron's energy is taken from its orbital, as calculated in the same structure without that carrier.", "At a charge of +1, it has 4 N at 1.93 to 2.02 Å, where Th had 4 N at 2.38 Å and 4 F at 2.62 Å (of which 4 F are now 3.20 to 3.35 Å away), and lies 0.6 Å off the site. At a charge of 0, with one unpaired electron and 79% of the atoms' spin on one Nb, it has 4 N at 2.02 to 2.14 Å, where Th had 4 N at 2.38 Å and 4 F at 2.62 Å (of which 4 F are now 3.14 to 3.28 Å away), and lies 0.6 Å off the site.", "With self-interaction taken out, the study in r²SCAN traps an electron 0.80 eV from the conduction-band bottom, at a charge of 0. Methods can differ by half an eV or more on such a carrier, even on one structure.", "Where Nb has a partly filled d or f shell, its levels are less sure, since its structures and spins come from semilocal functionals, and a hybrid too can misplace such a shell. Much of the conduction-band bottom lies on Th, whose 5f levels r²SCAN misplaces, so the defect's levels are less sure than usual. At a charge of −3, r²SCAN's own state would be stable. It is left out, since this method can't put a further electron's energy on the same footing as the trapped first one's, so the defect may well turn negative. At a charge of −1 the extra electrons spread widely from each of the search's usual starting structures that settled in PBEsol, whose conduction band lies too low. So four distorted starting structures were relaxed again at a k-point where that band lies 0.19 eV higher. None gave a settled structure with those electrons localised in the gap. A DX centre isn't ruled out.", "HSE06 often makes so wide a gap too narrow, by a few tenths of an eV or, in the widest, by over 2 eV, so levels may lie further from one edge or both than is given, and one just inside the true gap may be missed."], "on_the_method": {"known_error": "Twenty donors' levels were 0.13 eV from measured ones on average, but the eight deeper than 0.1 eV were 0.3 off and the worst 1.2."}}, "run_times": {"this_property": ["Our DFT code, r²SCAN single point (6 atoms, 108 k-points): 3 s on 4 vCPUs (AMD EPYC).", "Our DFT code, HSE06 single point with band energies (6 atoms, 108 k-points, bands at 1 k-point): 15 s on 16 vCPUs (Intel Xeon).", "Our DFT code, r²SCAN single point with band energies (6 atoms, 196 k-points, bands at 4 k-points): 8 s on 4 vCPUs (Intel Xeon).", "Our DFT code, r²SCAN DFPT Γ-point phonons, permittivity and Born charges with their ground state (6 atoms, 196 k-points, further k-points of its own for the field's response): 20 s on 16 vCPUs (Intel Xeon).", "pydefect, finite-size charge corrections, 34 runs: 2 to 4 s each on 4 vCPUs, summing to 83 s.", "Its runs, timed or not, include those on the perfect crystal, and the semilocal search for the defect's structures."]}}